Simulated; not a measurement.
{"formula": "Hf3TiSb2", "space_group": "Immm", "property": "orbital make-up of the electronic states", "method": {"name": "r²SCAN, with Löwdin's projections of the states", "program": "our DFT code", "known_error": "In our tests on 61 crystals, our DFT code and VASP agreed within 0.05 eV on a centre and 1 point on a share nine times in ten, but another choice of orbitals often changes a share by 10 to 60% of itself, and typically moves a centre by 0.1 eV, or by 0.3 for an early metal's d and 0.7 for a metal's p."}, "notes": ["Our DFT code projects the states on free atoms' orbitals, made orthogonal by Löwdin's method, and our own script averages over energy, so counts and shares are approximate.", "A shell's centre is the mean energy of the middle 80% of its filled states, over all its element's atoms, and its marks are the means around their 10% and 90% points. Its count includes its share of the bonds, so a formally empty shell has one too.", "Energies are from the Fermi level, and states are counted down to −17 eV. A shell may have gaps between its marks, so its centre is a mean and needn't be a level. Weight in a distant band can pull a mark far out, and the centre too.", "Densities of states are of both spins, and are converged to about 5%, except beside narrow peaks and in dips. Those at the Fermi level are averaged over about 0.1 eV, so beside a steep edge they take in its tail.", "The rest of the states lies in shells that aren't named, such as most elements' outer s, or in no orbital, as between the atoms. Most metals' empty p shells aren't projected on, so their neighbours' counts and shares take in part of that weight.", "These states are calculated without spin–orbit coupling, which would split Hf 5d and Sb 5p."], "caution": "The crystal's structure or ground state is in some doubt; see the notes after the results.", "values": {"filled_shells": {"Hf 5d": {"electrons_per_atom": 3.3, "centre_eV": -2.2, "lower_mark_eV": -6.5, "upper_mark_eV": -0.4}, "Ti 3d": {"electrons_per_atom": 3.0, "centre_eV": -1.56, "lower_mark_eV": -4.3, "upper_mark_eV": -0.4}, "Sb 5s": {"electrons_per_atom": 1.4, "centre_eV": -10.8, "lower_mark_eV": -11.6, "upper_mark_eV": -8.7}, "Sb 5p": {"electrons_per_atom": 3.6, "centre_eV": -4.19, "lower_mark_eV": -5.9, "upper_mark_eV": -2.5}}, "states_at_the_fermi_level_per_eV_per_atom": 0.36, "mean_states_per_eV_per_atom_in_ranges_from_the_fermi_level": {"−1.5 to 0 eV": 0.83, "−0.3 to 0 eV": 0.43, "0 to 0.3 eV": 0.52, "0 to 1.5 eV": 0.66}, "shares_at_the_fermi_level_percent": {"Hf 5d": 68, "Ti 3d": 19, "Sb 5p": 6, "Sb 5s": 1, "the rest": 6}, "states_at_the_fermi_level_per_eV_per_atom_of_its_element": {"Hf 5d": 0.49, "Ti 3d": 0.42, "Sb 5s": 0.007, "Sb 5p": 0.063}}, "structure": {"cell": {"a": 3.912, "b": 4.217, "c": 15.302}, "sites": [["Hf", "2a", 0, 0, 0], ["Hf", "4j", 0.5, 0, 0.1735], ["Ti", "2c", 0.5, 0.5, 0], ["Sb", "4j", 0.5, 0, 0.3628]], "relaxed_in": "r²SCAN", "starting_structure": "a calculated one from the Alexandria database"}, "ground_state": {"method": "r²SCAN", "program": "our DFT code", "energy_above_hull_meV_per_atom": 4, "magnetic_order": "antiferromagnetic"}, "notes_on_the_results": {"notes": ["Within 1.5 eV of the Fermi level the density of states, per eV and atom and averaged over about 0.1 eV, is highest (1.36) at −1.25 eV. It stays above half of that from −1.43 to −0.78 eV. Within 1.5 eV of the Fermi level it is lowest (0.36) at −0.05 eV.", "The remaining notes are on the crystal's structure and ground state.", "Only some starts reach its moments, and DFT often gives such a metal moments that the real one lacks, so this one's may not be real."]}, "run_times": {"this_property": ["Our DFT code, r²SCAN single point with density of states (12 atoms, 405 k-points, 2,304-point k-mesh for the density of states, spin-polarised): 3.4 min on 16 vCPUs (AMD EPYC)."]}}